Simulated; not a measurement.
{"formula": "KNaSi2O5", "space_group": "P2_1/c", "property": "band gap", "method": {"name": "HSE06, without phonons or spin–orbit coupling, but for the values that name the coupling", "program": "dft"}, "structure": {"cell": {"a": 4.842, "b": 13.576, "c": 7.419, "beta": 91.31}, "sites": [["K", "4e", 0.2001, 0.2009, 0.2868], ["Na", "4e", 0.277, 0.5939, 0.9749], ["Si", "4e", 0.1951, 0.0488, 0.7824], ["Si", "4e", 0.2983, 0.6305, 0.5138], ["O", "4e", 0.1297, 0.5694, 0.6683], ["O", "4e", 0.2197, 0.7416, 0.4913], ["O", "4e", 0.2495, 0.0743, 0.5793], ["O", "4e", 0.2518, 0.5695, 0.3213], ["O", "4e", 0.3731, 0.1146, 0.9305]], "relaxed_in": "r²SCAN", "starting_structure": "a measured one from the Crystallography Open Database"}, "values": {"band_gap_eV": 6.42, "gap_type": "direct", "valence_top_at": "Γ", "conduction_bottom_at": "Γ", "least_direct_gap_eV": 6.42, "band_gap_with_spin_orbit_eV": 6.42}, "ground_state": {"method": "r²SCAN", "program": "dft", "energy_above_hull_meV_per_atom": 0, "band_gap_eV": 5.36, "magnetic_order": "none"}, "notes_on_the_results": {"notes": ["Spin–orbit coupling doesn't change the gap in r²SCAN on this structure, and so is taken not to change HSE06's."], "on_the_method": {"known_error": "In our tests on 19 crystals other than halides to which it gave over 6 eV, HSE06 missed the measured gap, mostly an edge of absorption, by 0.65 eV on average, and was usually too narrow."}}, "run_times": {"this_property": ["HSE06 single point with band energies (36 atoms, 12 k-points, bands at 6 k-points): 39 s on 16 vCPUs (AMD EPYC).", "r²SCAN+SOC single point with band energies (36 atoms, 20 k-points, with a search for the band edges over many further k-points): 35 s on 16 vCPUs (AMD EPYC).", "Together these used 20 vCPU-minutes.", "Of these, the runs added for a study of the band edges with spin–orbit coupling (methods run: r²SCAN+SOC) used 9.3 vCPU-minutes.", "A calculation may also rest on runs that weren't added for it."]}}